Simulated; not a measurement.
{"formula": "NiMnO2(OH)", "space_group": "Cmc2_1", "property": "band gap and magnetic moments under pressure", "method": {"name": "r²SCAN+U (U = 2.4 eV on Ni and 1.7 eV on Mn), from cells of slightly less and more volume with the shape and atoms relaxed, at 0 K", "program": "dft", "known_error": "In our tests of r²SCAN on nine mostly stiff crystals without moments, the gap's dE/d ln V was on average 1.0 eV from the measured one and its dE/dP 7 meV per GPa, though a soft crystal's error per GPa can be many times that, and those tests say nothing of a magnet's slopes."}, "notes": ["The remaining notes are on the crystal's structure and ground state.", "In our tests on oxides, the gap in r²SCAN with a U missed measured ones by 0.5 eV on average, and was about as often too wide as too narrow.", "r²SCAN+U can choose the wrong magnetic order, or give one to a crystal that really has none."], "caution": "Some of these results are doubtful; see the notes after them.", "structure": {"cell": {"a": 2.866, "b": 14.623, "c": 5.281}, "sites": [["Ni", "4a", 0, 0.0015, 0], ["Mn", "4a", 0, 0.3058, 0.2631], ["O", "4a", 0, 0.1059, 0.7443], ["O", "4a", 0, 0.2735, 0.8611], ["O", "4a", 0, 0.4481, 0.7519], ["H", "4a", 0, 0.38, 0.7771]], "relaxed_in": "r²SCAN+U (U = 2.4 eV on Ni and 1.7 eV on Mn)", "starting_structure": "a calculated one from the Materials Cloud three-dimensional crystals database, as copied in the data set Massive Atomic Diversity"}, "values": {"gap_slope_with_pressure_meV_per_GPa": 6.6, "gap_slope_with_log_volume_eV": -0.95, "least_direct_gap_slope_with_log_volume_eV": -1.16, "log_moment_slope_with_log_volume": 0.16, "hydrostatic_bulk_modulus_GPa": 143}, "ground_state": {"method": "r²SCAN+U", "program": "dft", "energy_above_hull_meV_per_atom": 0, "band_gap_eV": 2.2, "magnetic_order": "antiferromagnetic"}, "notes_on_the_results": {"notes": ["With 2% less and more volume (steps of 0.02 in ln V), and the shape and atoms relaxed, in the same magnetic order, the pressure changes by +3.00 and −2.73 GPa, which is a bulk modulus of 143 GPa. Each 1% of volume changes a by 0.24%, b by 0.27% and c by 0.48%.", "The r²SCAN+U gap changes by +20 meV when squeezed and by −18 meV when stretched, so dE/d ln V is −0.95 eV and dE/dP is 6.6 meV per GPa.", "The least direct gap changes by +24 meV when squeezed and by −22 meV when stretched, so its dE/d ln V is −1.16 eV and its dE/dP is 8.1 meV per GPa.", "The integral of the spin density's size, which is 0.99 μB per atom, changes by −0.32% when squeezed and by +0.32% when stretched, so d ln m/d ln V is 0.16.", "A slope of under 1 eV in the volume is within the method's error, so even its sign is unsure.", "The remaining notes are on the crystal's structure and ground state.", "In its magnetic order, a distortion shifts atoms by up to 0.01 Å, which is averaged out in the structure that is given."]}, "run_times": {"this_property": ["r²SCAN+U relaxation in a fixed cell, 7 runs (24 atoms, 180 k-points, spin-polarised): from 38 s (2 steps) to 70 s (5 steps) on 16 vCPUs (AMD EPYC), summing to 6.4 min.", "r²SCAN+U single point with band energies, 3 runs (24 atoms, 180 k-points, bands at 48 k-points, spin-polarised): 25 to 45 s each on 16 vCPUs (AMD EPYC), summing to 1.7 min.", "Together these used 2.2 vCPU-hours."]}}